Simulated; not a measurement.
{"formula": "Rb2ZnNp3O12", "space_group": "C2/m", "property": "magnetic ground state among collinear orders", "method": {"name": "r²SCAN", "program": "dft", "known_error": "On compounds of Ce, Yb and the actinides in our tests, it told rightly whether a magnet has a net moment or is an antiferromagnet in 29 of 41, and gave moments to 30 of 43 that have no magnetic order."}, "notes": ["The moments are spins alone, and a site's is that within a sphere whose radius is about 0.4 of its atom's shortest bond.", "A label such as Np1 counts that element's sites, in the structure's order.", "The values with spin–orbit coupling rest on a further run, with no atom moved and the spins started along c. All the others leave it out. A small change in an actinide's spin doesn't show that the coupling matters little.", "A partly filled 5f shell has several states in r²SCAN, and a calculation can end in one that is up to 0.1 eV per atom above the lowest, with another gap and another ranking of the magnetic orders. An order of the 5f electrons can distort a crystal far more here than it really does: in our tests it strained a cubic one by 3.5%.", "The moments on neptunium are the spins alone, without the orbital moment, which opposes the spin and is usually as large or larger. The real moments on neptunium, and their order, may be quite different, or they may vanish.", "r²SCAN puts the filled 5f levels of neptunium too high and the empty ones too low, so the real gap may be much wider than r²SCAN's, as it was by 1.5 to 2 eV in our tests of three dioxides.", "The ground state's band edges weren't searched for again with spin–orbit coupling, so its gap with that may be too wide. The ground state's two gaps alone don't show whether spin–orbit coupling has inverted the bands.", "With spin–orbit coupling a gap in r²SCAN is usually too narrow, unless the bands are inverted, so it needn't be nearer the real one than the gap without."], "caution": "Some of these results are doubtful; see the notes after them.", "structure": {"cell": {"a": 12.527, "b": 7.917, "c": 7.317, "beta": 120.72}, "sites": [["Rb", "4i", 0.3623, 0, 0.6014], ["Zn", "2a", 0, 0, 0], ["Np", "2c", 0, 0, 0.5], ["Np", "4e", 0.25, 0.25, 0], ["O", "4i", 0.0629, 0, 0.3171], ["O", "4i", 0.3186, 0, 0.064], ["O", "8j", 0.1283, 0.1901, 0.0622], ["O", "8j", 0.1311, 0.1979, 0.6829]], "relaxed_in": "r²SCAN", "starting_structure": "a calculated one from the Alexandria database"}, "values": {"magnetic_order": "antiferromagnetic", "kind_of_order_is_decided_in_this_method": false, "net_moment_μB_per_formula_unit": 0.0, "site_moments_μB": {"Np1": [0.89, -0.89], "O1": [0.04, -0.04]}, "with_spin_orbit": {"sizes_of_spin_moments_μB": {"Np": {"from": 0.0, "to": 0.82}}}, "without_it_on_the_same_k_points": {"sizes_of_spin_moments_μB": {"Np": {"from": 0.0, "to": 0.89}}}, "list_of_orders_from_another_structure_or_filling": [{"order": "the ground state's order (spins opposed in all of the Np–Np pairs at 7.37 Å)", "energy_meV_per_magnetic_atom": -13.1}, {"order": "parallel spins with other moments on Np", "energy_meV_per_magnetic_atom": -11.3}, {"order": "spins opposed in none of the Np–Np pairs at 3.93 Å, all at 6.23 Å and all at 7.37 Å", "energy_meV_per_magnetic_atom": -0.3}, {"order": "spins opposed in all of the Np–Np pairs at 3.93 Å, none at 6.23 Å and 2/3 at 7.37 Å", "energy_meV_per_magnetic_atom": -0.3}, {"order": "parallel spins", "energy_meV_per_magnetic_atom": 0}]}, "ground_state": {"method": "r²SCAN", "program": "dft", "energy_above_hull_meV_per_atom": 45}, "notes_on_the_results": {"notes": ["By their coarse meshes of k-points, the list's energies can be several meV off.", "The runs in the list of orders had another structure, spin state or filling of the orbitals than the ground state, so their energies don't measure the coupling of its spins.", "The crystal's relaxation began in space group R-3m with 18 atoms in the primitive cell, and didn't keep that symmetry.", "The magnetic order is undecided, since the lowest states are too close to rank with confidence. One of them has a net moment of 1.0 μB per formula unit, and the values are for another. Spins are opposed in all of the Np1–Np1 pairs at 7.32 Å and in all at 7.41 Å.", "This is the lowest state found from seven collinear starts. The list's distances and energies, per magnetic atom, are from rougher runs with fewer k-points, on the structure to which parallel spins first relaxed. With the two compared states relaxed and with the full k-points, this state lies within 0.1 meV per magnetic atom of parallel spins. The list leaves out the state without moments, which lies at +225. The atoms that count as magnetic here are 1/3 of the Np.", "Parallel spins gain 140 meV per magnetic atom when they are relaxed from the opposed order's symmetrised structure and larger moments. That shifts atoms by up to 0.24 Å, and the gain includes any tilts or other moves that come with it. The comparison of the orders is with that state."]}}